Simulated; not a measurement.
{"formula": "Y2GeO5", "space_group": "C2/c", "property": "elastic stiffness", "method": {"name": "r²SCAN, from the stresses under strains of about 1% with the atoms relaxed, at 0 K", "program": "dft", "known_error": "In our tests of r²SCAN on semiconductors and insulators without moments, the bulk modulus was typically 6% from the measured one (167 crystals), and the shear modulus 4%, mostly too high (57)."}, "notes": ["The constants are the independent ones, in Voigt's notation, with x along a and y in the plane of a and b.", "The first three moduli are a polycrystal's, as Hill's means of Reuss's and Voigt's bounds, and they give the sound speeds and the Debye temperature. The hydrostatic bulk modulus is a single crystal's, in the limit of zero pressure. The minimum conductivity is Cahill's estimate of what vibrations alone would carry in the same solid fully disordered, at high temperature, and isn't the crystal's.", "An elastically stable crystal can still have unstable vibrations.", "The remaining notes are on the crystal's structure and ground state.", "The gap in r²SCAN is typically 20 to 30% too narrow, by our tests."], "structure": {"cell": {"a": 14.876, "b": 6.838, "c": 10.467, "beta": 121.89}, "sites": [["Y", "8f", 0.0351, 0.2422, 0.4649], ["Y", "8f", 0.1376, 0.1278, 0.8371], ["Ge", "8f", 0.1848, 0.4056, 0.3084], ["O", "8f", 0.0168, 0.0973, 0.8972], ["O", "8f", 0.0842, 0.4953, 0.1341], ["O", "8f", 0.1167, 0.2029, 0.3232], ["O", "8f", 0.1965, 0.1542, 0.6757], ["O", "8f", 0.2043, 0.4258, 0.9458]], "relaxed_in": "r²SCAN", "starting_structure": "a measured one from the Crystallography Open Database"}, "values": {"bulk_modulus_GPa": 83.8, "shear_modulus_GPa": 53.1, "young_modulus_GPa": 132, "poisson_ratio": 0.24, "elastically_stable": true, "elastic_constants_GPa": {"C11": 202, "C12": 63.4, "C13": 70.4, "C22": 161, "C23": 10.8, "C33": 145, "C44": 49.8, "C55": 70.3, "C66": 43.9, "C15": -10.2, "C25": -1.0, "C35": 22.4, "C46": 14.8}, "density_g_per_cm3": 4.86, "hydrostatic_bulk_modulus_GPa": 79.0, "bulk_modulus_bounds_GPa": [79.0, 88.6], "shear_modulus_bounds_GPa": [49.3, 57.0], "universal_anisotropy_index": 0.91, "bulk_over_shear_modulus": 1.58, "young_moduli_along_x_y_z_GPa": [140, 139, 110], "linear_compressibilities_along_x_y_z_per_TPa": [0.98, 5.4, 6.27], "longitudinal_sound_speed_km_per_s": 5.64, "transverse_sound_speed_km_per_s": 3.31, "mean_sound_speed_km_per_s": 3.67, "debye_temperature_K": 452, "minimum_lattice_thermal_conductivity_W_per_m_K": 1.2}, "measured": ["Measured on Y2GeO5 (phase not stated): density 4.83 g/cm³."], "ground_state": {"method": "r²SCAN", "program": "dft", "energy_above_hull_meV_per_atom": 0, "magnetic_order": "none"}, "run_times": {"this_property": ["r²SCAN relaxation in a fixed cell for the elastic constants, 9 runs (32 atoms, 45 k-points): from 39 s to 2.6 min (both of those: 7 steps) on 16 vCPUs, summing to 13 min."]}}